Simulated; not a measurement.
{"formula": "SrSnGeO5", "space_group": "C2/c", "property": "relaxed structure and formation energy", "method": {"name": "r²SCAN", "program": "dft", "known_error": "On oxides and halides in our tests, it missed measured formation enthalpies by 0.07 eV per atom and volumes by 1% on average. Its competing phases and elements may have used one too. Put on one zero, their energies agreed within 0.13 meV per atom in nine of ten, but about one magnetic run in fifty ended in another state."}, "notes": ["A learned potential took the relaxation's first steps, and DFT finished it. No distortion of lower symmetry was looked for, except any that an order of spins or orbitals brings, so the crystal may be unstable against one.", "The values with spin–orbit coupling rest on a further run, with no atom moved. All the others leave it out.", "The hull is built from a list of measured and predicted phases of these elements, in the same method. Most of those were relaxed by a learned potential and then loosely by DFT, which in a few left the potential's cell as it was.", "A label such as O1 counts that element's sites, in the structure's order.", "Our list of phases has no other structure of this formula, so none was compared.", "The gap in r²SCAN is typically 20 to 30% too narrow, by our tests."], "caution": "Some of these results are doubtful; see the notes after them.", "structure": {"cell": {"a": 6.917, "b": 9.322, "c": 7.32, "beta": 113.36}, "sites": [["Sr", "4e", 0, 0.3351, 0.25], ["Sn", "4a", 0, 0, 0], ["Ge", "4e", 0, 0.6856, 0.25], ["O", "4e", 0, 0.0766, 0.25], ["O", "8f", 0.1045, 0.2074, 0.6125], ["O", "8f", 0.1844, 0.4318, 0.9203]], "relaxed_in": "r²SCAN", "before_relaxation": {"source": "a calculated one from the Alexandria database", "space_group": "C2/c", "cell": {"a": 7.021, "b": 9.435, "c": 7.417, "beta": 113.59}, "sites": [["Sr", "4e", 0, 0.3349, 0.25], ["Sn", "4a", 0, 0, 0], ["Ge", "4e", 0, 0.6853, 0.25], ["O", "4e", 0, 0.0777, 0.25], ["O", "8f", 0.1046, 0.2083, 0.6123], ["O", "8f", 0.1834, 0.4333, 0.9195]]}}, "values": {"formation_energy_eV_per_atom": -2.298, "energy_above_hull_meV_per_atom": 0, "cohesive_energy_eV_per_atom": 5.19, "band_gap_eV": 3.28, "gap_is_direct": false, "least_direct_gap_eV": 3.32, "density_g_per_cm3": 5.5, "volume_Å3_per_atom": 13.54, "magnetic_order": "none", "formation_energy_with_spin_orbit_eV_per_atom": -2.295, "band_gap_with_spin_orbit_eV": 3.28, "least_direct_gap_with_spin_orbit_eV": 3.33, "dimensions_of_bonding": 3, "is_polar": false, "nearest_neighbours_Å": {"Ge–O": 1.76, "Sn–O": 1.96, "Sr–O": 2.41}, "neighbours": {"Sr": "9 O (7 at 2.41 to 2.73 and 2 at 3.27 Å) and 1 Ge at 3.27 Å [2 more O at 3.83 Å]", "Sn": "6 O (2 at 1.96, 2 at 2.11 and 2 at 2.12 Å) [SnO₆ octahedron, angles 85 to 95°]", "Ge": "4 O (2 at 1.76 and 2 at 1.77 Å) [GeO₄ tetrahedron, angles 103 to 114°]", "O1": "2 Sn at 1.96 Å (137° apart) and 1 Sr at 2.41 Å", "O2": "1 Ge at 1.76 Å, 1 Sn at 2.11 Å (Ge–O–Sn 126°) and 2 Sr at 2.54 and 2.73 Å", "O3": "1 Ge at 1.77 Å, 1 Sn at 2.12 Å (Ge–O–Sn 139°) and 2 Sr at 2.58 and 3.27 Å"}, "shortest_distances_of_other_pairs_Å": {"Sn–Ge": 3.46, "Sr–Sn": 3.56, "Sn–Sn": 3.66}, "lowest_mixture_of_other_formulas": [{"formula": "SrGeO3", "space_group": "P-1", "share_of_atoms": 0.625, "formation_energy_eV_per_atom": -2.521, "structure_is_from": "the Materials Project"}, {"formula": "SnO2", "space_group": "P4_2/mnm", "share_of_atoms": 0.375, "formation_energy_eV_per_atom": -1.869, "structure_is_from": "the Materials Project"}], "energy_above_that_mixture_meV_per_atom": -21}, "notes_on_the_results": {"notes": ["In a separate calculation of its elastic constants at 0 K, a strain lowered the structure's energy, so it came out mechanically unstable. These values are for it undistorted.", "The formation energy is relative to fcc Sr (ferromagnetic in r²SCAN, unlike the real metal; the moments lower it by about 8 meV per atom), grey Sn, diamond Ge and O₂ molecules.", "The relaxed crystal is itself among the listed phases, one from Alexandria.", "No moments survive from a start with parallel spins.", "The band gap is indirect, from the zone-boundary point k = (0.5, 0.5, 0) to Γ. The least direct gap lies at Γ. Here k is in the reciprocal axes of the conventional cell."]}, "run_times": {"relaxation_and_ground_state": ["The learned potential PET-MAD, first guess at the structure, which DFT may not use (16 atoms): 12 s on 4 vCPUs (Intel Xeon).", "r²SCAN single point, 2 runs (16 atoms): 12 s (30 k-points) and 15 s (45 k-points, spin-polarised) on 4 vCPUs (AMD EPYC).", "r²SCAN single point (16 atoms, 175 k-points): 7 s on 16 vCPUs (AMD EPYC).", "r²SCAN relaxation (16 atoms, 45 k-points, 5 steps): 9 s on 16 vCPUs (AMD EPYC).", "r²SCAN single point with band energies (16 atoms, 45 k-points, bands at 119 k-points): 12 s on 16 vCPUs (AMD EPYC).", "r²SCAN single point with band energies (16 atoms, 45 k-points, bands at 31 k-points): 18 s on 4 vCPUs (AMD EPYC).", "r²SCAN+SOC single point with band energies (16 atoms, 30 k-points, bands at 12 k-points): 10 s on 16 vCPUs (AMD EPYC).", "Together these used 14 vCPU-minutes."]}}